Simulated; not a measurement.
{"reaction": "Rh(acnac)3 → Rh(acnac)2 + acnac", "what": "Loss of acnac from tris(4-methylamino-3-penten-2-onato)rhodium as a radical, in the gas", "ligands": {"acnac": "4-methylamino-3-penten-2-onato"}, "about": "Each species is calculated as one uncharged molecule in vacuum, in its lowest form found, whatever its form in a real solid, liquid or vapour. Molecules are chosen to fill series, and some have never been made.", "series": ["Loss of acnac from M(acnac)3 as a radical, in the gas", "Loss of X from RhX3 as a radical, in the gas"], "method": {"program": "The DFT code, in Gaussian basis sets, with all electrons and scalar relativity (X2C).", "structures": "Shapes, conformers and spins were searched with the learned potential OrbMol-v2. The lowest few of each spin were then relaxed in PBE0-D3(BJ), which also gave the harmonic vibrations. That used x2c-TZVPPall on C and H, and the energies' basis on other atoms.", "energies": "Single points on those structures, each with a search for lower electronic states, in x2c-TZVPPall (quadruple zeta from K on) with added diffuse functions, and with no counterpoise correction. Open shells are unrestricted, and so is a singlet where that lowers it. Each species has the spin that is lowest in ωB97M-V, which is the main method. ωB97M(2) is a double hybrid. Its second-order term can fail badly for a partly filled d shell, above all in the first row.", "thermal_terms": "An ideal gas at 1 bar, of rigid rotors with PBE0-D3(BJ)'s unscaled harmonic vibrations. The entropy of modes under about 100 cm⁻¹ is damped by Grimme's formula. Only one conformer counts, so entropies and free energies of floppy molecules are rough. All the methods share these terms, and the spin–orbit shift.", "charges_and_bond_orders": "Intrinsic charges and spin populations come from the DFT code's own form of intrinsic atomic orbitals, and bond orders are Wiberg–Mayer indices in similar orbitals.", "spin_orbit_coupling": "Its shift is that of self-consistent two-component PBE0, in a triple-zeta basis with spin–orbit core potentials on heavy atoms. A light degenerate radical has its first-order lowering instead, and a free F, Cl or Br atom has its hydride's shift plus that lowering (an atom's from the DFT code's built-in PBE atom)."}, "check_against_measurements": "This reaction counts as unchecked, as the check had too few cases like it. On 30 measured transition metals' bond enthalpies (nearly all to F, Cl or methyl, and none of them to Zr or Hf), ωB97M-V is off by a mean of 18 kJ/mol (4.8%), and passes the marks that were set beforehand.", "check_of_the_search": "Of 139 random reactions that were searched again, with 2.5 times the effort and other random starts, 0 of 263 species and 2 of 32 saddles came out over 4 kJ/mol lower. The largest fall in a barrier was 41 kJ/mol (13%). The reaction enthalpies moved by a mean of 0.1 kJ/mol (0.04%). That leaves out 1 whose repeat hadn't ended.", "products_less_reactants": {"enthalpy_at_298_K_kJ_per_mol": {"ωB97M-V": 283.7, "PBE0-D3(BJ)": 272.5, "r²SCAN-D4": 288.2, "ωB97M(2)": 309.6}, "agreement": "The 4 values agree on its sign. They span 37 kJ/mol, or 13% of ωB97M-V's.", "its_parts_kJ_per_mol": {"ωB97M-V electronic energy": 300.7, "spin–orbit shift": -2.6, "PBE0-D3(BJ) zero-point energy": -17.7, "heating to 298 K": 3.4}, "PBE0-D3(BJ)_entropy_at_298_K_J_per_mol_K": 243, "ωB97M-V_Gibbs_energy_at_1_bar_kJ_per_mol": {"298 K": 211, "500 K": 162, "700 K": 113}, "D3(BJ)_dispersion's_part_of_PBE0's_value_kJ_per_mol": 49.8}, "the_broken_bond_in_PBE0-D3(BJ)": {"ligand": "acnac", "binds": "by 2 of its 2 possible donor atoms", "distances_Å": {"Rh–N": 2.041, "Rh–O": 2.011}, "sum_of_those_bonds'_orders": 0.84, "ligand's_intrinsic_charge_e": -0.38, "ligand's_Bader_charge_e": -0.46, "electronic_energy_to_part_the_unrelaxed_fragments_kJ_per_mol": 453, "their_relaxation_afterwards_kJ_per_mol": {"the rest": -105, "the ligand": -59}}, "ceilings_on_the_rate": {"method": "A rough ceiling, as no path was searched: the equilibrium constant, times the rate at which the two products would rejoin if every collision of hard spheres 5 Å across did so, and at most kT/h. A barrier to rejoining, a change of spin or the need to line up makes the real rate lower, perhaps by powers of ten. It's the forward rate alone, in the high-pressure limit, so a small molecule at a reactor's pressure can be far slower, and a surface far faster. The rates aren't checked against measurements, and an error of 10 kJ/mol changes one 8-fold at 300 °C. The methods share their entropies, whose error can be tenfold too, and isn't in the spread.", "200 °C": {"log10_of_the_rate_per_s": {"ωB97M-V": -9.0, "PBE0-D3(BJ)": -7.7, "r²SCAN-D4": -9.4, "ωB97M(2)": -11.8}, "spread_across_methods_in_powers_of_ten": 4.1, "in_ωB97M-V": {"set_by": "the products' parting", "ΔH_kJ_per_mol": 283, "log10_of_the_prefactor_of_exp(−ΔH/RT)_per_s": 22.2}}, "300 °C": {"log10_of_the_rate_per_s": {"ωB97M-V": -3.5, "PBE0-D3(BJ)": -2.5, "r²SCAN-D4": -3.9, "ωB97M(2)": -5.9}, "spread_across_methods_in_powers_of_ten": 3.4, "in_ωB97M-V": {"set_by": "the products' parting", "ΔH_kJ_per_mol": 282, "log10_of_the_prefactor_of_exp(−ΔH/RT)_per_s": 22.1}}, "400 °C": {"log10_of_the_rate_per_s": {"ωB97M-V": 0.3, "PBE0-D3(BJ)": 1.1, "r²SCAN-D4": -0.1, "ωB97M(2)": -1.7}, "spread_across_methods_in_powers_of_ten": 2.9, "in_ωB97M-V": {"set_by": "the products' parting", "ΔH_kJ_per_mol": 281, "log10_of_the_prefactor_of_exp(−ΔH/RT)_per_s": 22.0}}}, "species": [{"species": "Rh(acnac)3", "name": "tris(4-methylamino-3-penten-2-onato)rhodium", "formula": "C18H30N3O3Rh", "spin": "singlet", "spins_tried": ["singlet", "triplet", "quintet"], "starts_relaxed": {"by the learned potential": 46, "by DFT, until clearly higher": 5}, "in_PBE0-D3(BJ)": {"bonds_to_the_centre": [{"ligand": "acnac", "count": 1, "binds": "by 2 of its 2 possible donor atoms", "distances_Å": {"Rh–N": 2.023, "Rh–O": 2.0}, "sum_of_those_bonds'_orders": 0.9, "ligand's_intrinsic_charge_e": -0.37}, {"ligand": "acnac", "count": 1, "binds": "by 2 of its 2 possible donor atoms", "distances_Å": {"Rh–N": 2.041, "Rh–O": 2.011}, "sum_of_those_bonds'_orders": 0.84, "ligand's_intrinsic_charge_e": -0.38}, {"ligand": "acnac", "count": 1, "binds": "by 2 of its 2 possible donor atoms", "distances_Å": {"Rh–N": 2.036, "Rh–O": 1.998}, "sum_of_those_bonds'_orders": 0.87, "ligand's_intrinsic_charge_e": -0.37}], "angles_degrees": {"N–Rh–N": [89, 93, 178], "N–Rh–O": [86, 87, 92, 93, 94, 174], "O–Rh–O": [86, 89, 172]}, "centre's_charge_e": {"intrinsic": 1.11, "Bader": 1.38}, "dipole_moment_D": 2.69, "highest_filled_level_eV": -5.12, "orbital_gap_eV": 4.49, "zero_point_energy_kJ_per_mol": 1221.2, "entropy_at_298_K_J_per_mol_K": 758, "strongest_harmonic_infrared_bands_[cm⁻¹,km/mol]": [[1463, 229], [1544, 281], [1570, 1121], [1669, 526], [3052, 151]], "atoms_Å": "Rh 0.000 0.000 0.000; C -1.496 3.501 -2.124; C -1.364 2.304 -1.219; N -0.280 1.582 -1.229; C 0.782 1.834 -2.175; C -2.482 2.048 -0.384; C -2.705 0.932 0.404; C -4.011 0.794 1.131; O -1.915 -0.048 0.575; H -1.537 3.201 -3.174; H -0.652 4.183 -2.010; H -2.410 4.044 -1.897; H 1.685 2.163 -1.654; H 1.036 0.906 -2.689; H 0.517 2.580 -2.921; H -3.283 2.772 -0.427; H -4.667 1.647 0.971; H -4.515 -0.116 0.799; H -3.815 0.679 2.199; C 0.406 1.687 4.005; C 0.275 0.739 2.842; N 0.355 1.189 1.620; C 0.697 2.570 1.376; C 0.092 -0.620 3.187; C 0.121 -1.712 2.338; C 0.059 -3.095 2.919; O 0.207 -1.689 1.070; H 1.436 2.038 4.111; H 0.130 1.187 4.930; H -0.229 2.565 3.880; H -0.198 3.168 1.176; H 1.342 2.626 0.501; H 1.235 3.021 2.209; H 0.004 -0.836 4.242; H 0.009 -3.086 4.006; H -0.815 -3.613 2.520; H 0.940 -3.657 2.602; C 0.261 -2.870 -3.283; C 0.590 -1.864 -2.209; N -0.356 -1.229 -1.584; C -1.747 -1.443 -1.907; C 1.975 -1.675 -1.962; C 2.567 -0.789 -1.083; C 4.065 -0.711 -1.015; O 1.976 0.020 -0.295; H -0.408 -3.645 -2.904; H -0.232 -2.395 -4.134; H 1.169 -3.346 -3.643; H -2.247 -0.478 -2.007; H -1.887 -1.998 -2.833; H -2.241 -1.978 -1.093; H 2.648 -2.285 -2.546; H 4.389 -0.930 0.004; H 4.546 -1.403 -1.704; H 4.387 0.307 -1.244"}}, {"species": "Rh(acnac)2", "name": "bis(4-methylamino-3-penten-2-onato)rhodium", "formula": "C12H20N2O2Rh", "spin": "doublet", "⟨S²⟩_in_ωB97M-V": 0.755, "spins_tried": ["doublet", "quartet"], "starts_relaxed": {"by the learned potential": 38, "by DFT, until clearly higher": 3}, "in_PBE0-D3(BJ)": {"bonds_to_the_centre": [{"ligand": "acnac", "count": 2, "binds": "by 2 of its 2 possible donor atoms", "distances_Å": {"Rh–N": 2.036, "Rh–O": 1.968}, "sum_of_those_bonds'_orders": 0.97, "ligand's_intrinsic_charge_e": -0.38}], "angles_degrees": {"N–Rh–N": [180], "N–Rh–O": [90], "O–Rh–O": [180]}, "centre's_charge_e": {"intrinsic": 0.77, "Bader": 0.97}, "centre's_intrinsic_spin_population": 0.83, "dipole_moment_D": 0.0, "highest_filled_level_eV": -5.47, "orbital_gap_eV": 3.35, "zero_point_energy_kJ_per_mol": 812.3, "entropy_at_298_K_J_per_mol_K": 597, "strongest_harmonic_infrared_bands_[cm⁻¹,km/mol]": [[1459, 192], [1512, 135], [1582, 663], [1636, 309], [3027, 136]], "atoms_Å": "Rh 0.000 0.000 0.000; C 0.408 2.592 3.522; C 0.726 1.710 2.346; N -0.247 1.207 1.621; C -1.597 1.556 2.034; C 2.099 1.486 2.109; C 2.632 0.718 1.103; C 4.117 0.565 0.967; O 1.954 0.086 0.220; H 1.321 2.925 4.010; H -0.203 2.065 4.257; H -0.159 3.473 3.213; H -1.754 2.639 2.002; H -1.799 1.219 3.055; H -2.309 1.085 1.369; H 2.794 1.964 2.784; H 4.383 -0.492 1.034; H 4.433 0.917 -0.017; H 4.657 1.117 1.734; C -0.407 -2.590 -3.523; C -0.725 -1.704 -2.351; N 0.247 -1.213 -1.616; C 1.596 -1.585 -2.013; C -2.098 -1.462 -2.127; C -2.631 -0.693 -1.121; C -4.115 -0.523 -1.000; O -1.953 -0.074 -0.229; H 0.141 -3.480 -3.207; H 0.222 -2.072 -4.250; H -1.320 -2.907 -4.023; H 1.734 -2.670 -1.980; H 2.307 -1.127 -1.338; H 1.817 -1.250 -3.030; H -2.792 -1.929 -2.810; H -4.655 -1.063 -1.776; H -4.368 0.538 -1.062; H -4.445 -0.878 -0.021"}}, {"species": "acnac", "name": "the neutral radical of the 4-methylamino-3-penten-2-onato ligand", "formula": "C6H10NO", "smiles": "C[N]C(C)=CC(C)=O", "spin": "doublet", "⟨S²⟩_in_ωB97M-V": 0.788}], "run_times": ["search over shapes, conformers and spins, with the learned potential OrbMol-v2, 3 runs (18 to 55 atoms): 53 to 1,556 s each on 4 vCPUs (AMD EPYC, Intel Xeon).", "PBE0-D3(BJ) relaxations and vibrations, in the DFT code (55 atoms): 1,966 s on 32 vCPUs (AMD EPYC).", "single points in four functionals, with PBE0's charges and bond orders, in the DFT code (55 atoms): 712 s on 32 vCPUs (AMD EPYC).", "PBE0-D3(BJ) relaxations and vibrations, in the DFT code (37 atoms): 1,878 s on 16 vCPUs (AMD EPYC).", "single points in four functionals, with PBE0's charges and bond orders, in the DFT code (37 atoms): 799 s on 16 vCPUs (AMD EPYC).", "PBE0-D3(BJ) relaxations and vibrations, in the DFT code (18 atoms): 93 s on 8 vCPUs (AMD EPYC).", "single points in four functionals, with PBE0's charges and bond orders, in the DFT code (18 atoms): 47 s on 8 vCPUs (AMD EPYC).", "PBE0 single points without and with spin–orbit coupling, in the DFT code, 2 runs (37 to 55 atoms): 132 to 350 s each on 16 vCPUs (AMD EPYC).", "PBE0 single points without and with spin–orbit coupling, in the DFT code (18 atoms): 147 s on 4 vCPUs (AMD EPYC).", "PBE0-D3(BJ) single points of the two unrelaxed fragments, in the DFT code (37 atoms): 52 s on 16 vCPUs (AMD EPYC)."]}